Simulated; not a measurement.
{"formula": "MoPt6Ga", "space_group": "P4/mmm", "property": "magnetic ordering temperature, exchange couplings and magnons", "method": {"name": "r²SCAN linear response, with a classical Monte Carlo", "program": "The DFT code and UppASD 6.0.2"}, "notes": ["The spins are turned slightly, with all the electrons free to relax, and the energy is mapped on E = −Σ J e·e over pairs of unit vectors, so a positive J favours parallel spins.", "The Curie–Weiss temperature is much rougher than an ordering temperature, and can have the wrong sign where couplings compete.", "A coupling's neighbours are the number of such pairs that an atom of its first site has, on average.", "The values leave out spin–orbit coupling.", "The remaining notes are on the crystal's structure and ground state.", "r²SCAN can give a metal moments that are too large, or that the real one lacks, and can choose the wrong order."], "caution": "Some of these results are doubtful; see the notes after them.", "structure": {"cell": {"a": 3.925, "c": 7.869}, "sites": [["Mo", "1a", 0, 0, 0], ["Pt", "1c", 0.5, 0.5, 0], ["Pt", "1d", 0.5, 0.5, 0.5], ["Pt", "4i", 0, 0.5, 0.2465], ["Ga", "1b", 0, 0, 0.5]], "relaxed_in": "r²SCAN", "starting_structure": "a calculated one from the Alexandria database"}, "values": {"curie_temperature_K": 205, "mean_field_temperature_K": 311, "curie_weiss_temperature_K": 311, "model_keeps_the_order": true, "magnon_bandwidth_meV": 221, "mean_spins_with_what_they_induce_μB": {"Mo": 1.21}, "chief_couplings": [{"pair": "Mo–Mo", "distance_Å": 3.93, "neighbours": 4, "J_meV": 14.4}, {"pair": "Mo–Mo", "distance_Å": 5.55, "neighbours": 4, "J_meV": 4.4}, {"pair": "Mo–Mo", "distance_Å": 7.85, "neighbours": 4, "J_meV": 2.4}, {"pair": "Mo–Mo", "distance_Å": 11.11, "neighbours": 4, "J_meV": -3.2}, {"pair": "Mo–Mo", "distance_Å": 11.11, "neighbours": 8, "J_meV": 0.2}]}, "ground_state": {"method": "r²SCAN", "program": "dft", "energy_above_hull_meV_per_atom": 49, "magnetic_order": "ferromagnetic"}, "notes_on_the_results": {"notes": ["In this calculation it is a metal.", "All of one atom's couplings add up to: Mo +80.5 meV. The model fades them out between 12 and 24 Å, and each sum is of the faded ones, though the chief couplings are given whole.", "In the model this order is stable against every small turn, so no spiral, canting or other order lies lower.", "The magnons are from linear spin-wave theory without anisotropy, and the stiffness D of ħω = Dq² is 521 meV Å², the geometric mean of three principal values that run from 250 to 750. That is an exchange stiffness A of 2.1 pJ/m. But the long waves depend too much on distant couplings for that to be given as a value. The higher magnons would be broadened by the electrons' spin flips.", "The response is on a k-mesh of 1,183 points, with a smearing of 0.1 eV.", "A metal's distant couplings converge slowly. In our test on 142 metals of up to 16 atoms, by the force theorem, a k-mesh 1.5 times as fine, with the couplings faded out by 36 Å, changed the mean-field temperature by a median 1%. It changed those stiffnesses and magnon speeds that we would give as values by a median 3%, and one in ten by over 14%, and it reversed the order's stability against small turns in 9 of the metals."]}, "run_times": {"this_property": ["r²SCAN single point (8 atoms, 128 k-points, spin-polarised, light settings): 10 s on 4 vCPUs (Intel Xeon).", "r²SCAN single point with exchange couplings (8 atoms, 1,183 k-points, spin-polarised): 6.3 min on 8 vCPUs (Intel Xeon).", "UppASD, classical Heisenberg Monte Carlo temperature scan with the model's ground state and spin waves (1 spin and 235 couplings per cell, supercells of some thousands of spins): 4.2 min on 2 vCPUs (AMD EPYC).", "Together these used 60 vCPU-minutes."]}}